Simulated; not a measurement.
{"formula": "MnCO3", "space_group": "P2/c", "property": "effective masses", "method": {"name": "r²SCAN+U without spin–orbit coupling or phonons, as the bare bands' conductivity masses, averaged over each edge's carriers at 300 K", "program": "The DFT code and BoltzTraP2 26.3.1"}, "notes": ["A carrier's mass is the harmonic mean over directions.", "The distance to the next band is the least at one k-point, among the states within 0.1 eV of the edge.", "The moments are held in their order, which a real crystal may have lost at 300 K. Another order, even of nearly the same energy, can halve or double a heavy mass.", "These masses can depend strongly on the U, and with the same U two codes differed by a quarter in one of our tests. Real carriers in such a crystal may hop as small polarons, which are left out.", "The remaining notes are on the crystal's structure and ground state.", "A real form can lie above another if it is made at high pressure or temperature. DFT can also misrank two forms, as r²SCAN puts rutile above anatase, and hcp Co above bcc.", "In our tests on oxides of divalent Mn or Ni, the gap in r²SCAN with a U was mostly too narrow, by up to 1.8 eV.", "r²SCAN+U can choose the wrong magnetic order, or give one to a crystal that really has none."], "caution": "Some of these results are doubtful; see the notes after them.", "values": {"electron_mass_mₑ": 1.5, "electron_masses_by_direction_mₑ": {"at 34° from the normal to the bc plane": 1.0, "along b": 1.4, "at 34° from c": 3.6}, "electron_density_of_states_mass_mₑ": 2.5, "effective_density_of_conduction_states_at_300_K_per_cm3": 1e+20, "distance_to_the_next_conduction_band_of_its_spin_eV": 0.0, "hole_mass_mₑ": 12, "hole_masses_by_direction_mₑ": {"at 11° from the normal to the ab plane": 9.7, "along b": 9.8, "at 11° from a": 24}, "hole_density_of_states_mass_mₑ": 10, "effective_density_of_valence_states_at_300_K_per_cm3": 8.5e+20, "distance_to_the_next_valence_band_of_its_spin_eV": 0.0}, "structure": {"cell": {"a": 3.81, "b": 4.796, "c": 6.105, "beta": 106.09}, "sites": [["Mn", "2e", 0, 0.1864, 0.25], ["C", "2f", 0.5, 0.6859, 0.25], ["O", "2f", 0.5, 0.4174, 0.25], ["O", "4g", 0.2365, 0.1789, 0.6158]], "relaxed_in": "r²SCAN+U (U = 1.7 eV on Mn)", "starting_structure": "a calculated one from the Materials Project"}, "ground_state": {"method": "r²SCAN+U", "program": "dft", "energy_above_hull_meV_per_atom": 35, "magnetic_order": "antiferromagnetic"}, "notes_on_the_results": {"notes": ["The magnetic cell is twice as large as the crystal's primitive cell. That folds the bands, so the next band can be the same one, brought from another wavevector.", "The remaining notes are on the crystal's structure and ground state.", "The crystal's relaxation began in space group P-1 with 10 atoms in the primitive cell, and ended within 0.03 Å of the higher symmetry of space group P2/c.", "The crystal lies 35 meV per atom above another structure of this formula, a measured one (COD 2101387) in space group R-3c."], "on_the_method": {"known_error": "We have no test on magnets or on bands as narrow as its holes', whose masses depend strongly on the functional and the U, and whose real carriers often hop as small polarons."}}, "run_times": {"this_property": ["r²SCAN+U single point with band energies, 6 runs (20 atoms, 160 k-points, spin-polarised): from 7 s (bands at 1 k-point) to 37 s (bands at 320 k-points) on 16 vCPUs (AMD EPYC), summing to 2.6 min.", "BoltzTraP2, band interpolation and Boltzmann transport (20 atoms, 10 bands, 643 irreducible k-points): 20 s on 4 vCPUs (AMD EPYC).", "Together these used 43 vCPU-minutes."]}}